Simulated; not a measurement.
{"formula": "Li3Y3ZrTe8", "space_group": "R-3m", "property": "electric field gradients and quadrupole couplings", "method": {"name": "r²SCAN+rVV10", "program": "dft", "known_error": "In our tests on 74 crystals, 83 quadrupole couplings of various elements lay typically 10% from the measured ones, and within 25% four times in five, though small ones can be far off."}, "notes": ["The gradients are for atoms at rest. Vzz is the tensor's principal value of largest size. A coupling is the size of eQVzz/h, for the isotope's tabulated quadrupole moment Q (Stone, IAEA, INDC(NDS)-0833, 2021). A site's number counts its element's sites in the structure's order.", "Spin–orbit coupling is left out, which can move the gradients at and beside Te. In our tests it moved some heavy elements' by next to nothing, and Bi's in Bi₂Se₃ by over half.", "The remaining notes are on the crystal's structure and ground state.", "Without spin–orbit coupling, a narrow gap in r²SCAN+rVV10 of a compound of Sb, Te, Hg or Tl can be too wide as well as too narrow.", "With spin–orbit coupling a gap in r²SCAN+rVV10 is usually too narrow, so it needn't be nearer the real one than the gap without."], "values": {"sites": {"Li": {"Vzz_1e21_V_per_m2": 0.012, "asymmetry": 0.55, "Vzz_axis": "at 47° to its shortest bond (to Te)", "isotope": "7Li", "quadrupole_coupling_size_MHz": 0.011, "highest_NQR_line_MHz": 0.006}, "Y": {"Vzz_1e21_V_per_m2": -0.74, "asymmetry": 0.2}, "Zr": {"Vzz_1e21_V_per_m2": -1.62, "asymmetry": 0.0, "isotope": "91Zr", "quadrupole_coupling_size_MHz": 6.91, "highest_NQR_line_MHz": 2.07}, "Te1": {"Vzz_1e21_V_per_m2": 1.0, "asymmetry": 0.0}, "Te2": {"Vzz_1e21_V_per_m2": 3.98, "asymmetry": 0.18}}}, "structure": {"cell": {"a": 8.548, "c": 21.041}, "sites": [["Li", "9d", 0.5, 0, 0.5], ["Y", "9e", 0.5, 0, 0], ["Zr", "3a", 0, 0, 0], ["Te", "6c", 0, 0, 0.2474], ["Te", "18h", 0.1605, 0.8395, 0.0829]], "relaxed_in": "r²SCAN+rVV10", "starting_structure": "a calculated one from the Alexandria database"}, "ground_state": {"method": "r²SCAN+rVV10", "program": "dft", "energy_above_hull_meV_per_atom": 18, "magnetic_order": "none"}, "run_times": {"this_property": ["r²SCAN+rVV10 single point with electric field gradients (15 atoms, 108 k-points): 37 s on 4 vCPUs (Intel Xeon)."]}}